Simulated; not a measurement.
{"formula": "C", "space_group": "Fd-3m", "property": "relaxed structure and ground state", "method": {"name": "vdW-DF2", "program": "VASP 6.6.1", "in_general": "The crystal is relaxed with density functional theory in VASP, a plane-wave PAW code, using vdW-DF2, a nonlocal van der Waals functional, with spin. DFT starts from a learned potential's guess (PET-MAD or PET-OMat) where that lies near the starting structure, and from the starting structure too where the guess goes far. A few collinear magnetic orders are tried wherever a moment survives, and the relaxation keeps the starting symmetry unless such an order lowers it. All this is at 0 K, for perfectly ordered crystals, without zero-point energy, spin–orbit coupling or a Hubbard U. VASP gives the energies, forces and stresses, and our own optimiser moves the atoms and the cell, with the stress corrected for the finite cutoff."}, "values": {"volume_Å3_per_atom": 5.85, "density_g_per_cm3": 3.41, "formation_energy_eV_per_atom": 0.287, "band_gap_eV": 4.56, "least_direct_gap_eV": 5.74, "magnetic_order": "none"}, "structure": {"origin_choice": 2, "cell": {"a": 3.604}, "sites": [["C", "8a", 0.125, 0.125, 0.125]], "relaxed_in": "vdW-DF2", "starting_structure": "a measured one from the Crystallography Open Database", "before_relaxation": {"space_group": "Fd-3m", "origin_choice": 2, "cell": {"a": 3.567}, "sites": [["C", "8a", 0.125, 0.125, 0.125]]}}, "measured": ["Measured at 293 K: a = 3.567 Å (Houben et al., Journal of Applied Crystallography, 2023; COD 2300702). The relaxed volume is 3.1% larger."], "notes_on_the_results": {"notes": ["Relaxed C: space group Fd-3m, 2 atoms in the primitive cell, 5.85 Å³ per atom, 3.41 g/cm³", "Neighbours: C has 4 C at 1.56 Å.", "Formation energy: 0.287 eV per atom, from graphite (space group P6_3/mmc).", "Magnetism: no moments survive from a start with parallel spins.", "Band gap (vdW-DF2): 4.56 eV, indirect, from Γ to a point near k = (0.69, 0, 0). The least direct gap is 5.74 eV, at Γ. Here k is in the reciprocal axes of the conventional cell."]}, "run_times": {"this_calculation": ["VASP, vdW-DF2 single point, 2 runs (2 atoms): 7 s (7×7×7 k-mesh, spin-polarised, light settings) and 7 s (12×12×12 k-mesh) on 16 vCPUs (AMD EPYC).", "The learned potential PET-OMat, finite-difference Hessian to precondition DFT's relaxation (2 atoms): 10 s on 4 vCPUs (AMD EPYC).", "VASP, vdW-DF2 relaxation (2 atoms, 7×7×7 k-mesh, 4 steps): 34 s on 16 vCPUs (AMD EPYC).", "VASP, vdW-DF2 single point with band energies (2 atoms, 9×9×9 k-mesh, bands at 170 k-points): 14 s on 16 vCPUs (AMD EPYC).", "Together these used 17 vCPU-minutes."]}}